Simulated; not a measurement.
{"formula": "GdRuCu", "space_group": "Imma", "property": "relaxed structure and formation energy", "method": {"name": "r²SCAN", "program": "dft", "known_error": "On alloys and other crystals with few anions or none in our tests, it missed measured formation enthalpies by 0.05 eV per atom and volumes by 1.5% on average. Its competing phases and elements may have used any of our builds. Put on one zero, their energies agreed within 0.13 meV per atom in nine of ten, but about one magnetic run in fifty ended in another state."}, "notes": ["A learned potential took the relaxation's first steps, and DFT finished it. No distortion of lower symmetry was looked for, except any that an order of spins or orbitals brings, so the crystal may be unstable against one.", "The hull is built from a list of measured and predicted phases of these elements, in the same method. Most of those were relaxed by a learned potential and then loosely by DFT, which in a few left the potential's cell as it was.", "In our tests the cohesive energies of 22 transition metals missed by 0.4 eV per atom on average, and a compound carries its elements' errors in proportion.", "The states at the Fermi level are averaged over about 0.1 eV.", "The formation energy is relative to ferromagnetic hcp Gd, hcp Ru and fcc Cu.", "Our list of phases has no other structure of this formula, so none was compared.", "r²SCAN can choose the wrong magnetic order in a metal."], "values": {"formation_energy_eV_per_atom": -0.242, "energy_above_hull_meV_per_atom": 0, "cohesive_energy_eV_per_atom": 4.98, "band_gap_eV": 0.0, "states_at_fermi_level_per_eV_per_atom": 0.65, "unenhanced_sommerfeld_coefficient_mJ_per_K2_per_mol_of_atoms": 1.54, "density_g_per_cm3": 10.4, "volume_Å3_per_atom": 17.13, "magnetic_order": "ferromagnetic", "kind_of_order_is_decided_in_this_method": true, "net_moment_μB_per_formula_unit": 7.12, "dimensions_of_bonding": 3, "is_polar": false, "nearest_neighbours_Å": {"Cu–Cu": 2.54, "Ru–Ru": 2.59, "Gd–Ru": 3.02}, "neighbours": {"Gd": "6 Ru (4 at 3.02 and 2 at 3.18 Å), 6 Cu (4 at 3.04 and 2 at 3.21 Å) and 4 Gd (2 at 3.18 and 2 at 3.27 Å)", "Ru": "2 Ru at 2.59 Å, 4 Cu at 2.66 Å and 6 Gd (4 at 3.02 and 2 at 3.18 Å) [icosahedron]", "Cu": "2 Cu at 2.54 Å, 4 Ru at 2.66 Å and 6 Gd (4 at 3.04 and 2 at 3.21 Å) [icosahedron]"}, "lowest_mixture_of_other_formulas": [{"formula": "Gd3Ru4Cu2", "space_group": "P-1", "share_of_atoms": 0.75, "formation_energy_eV_per_atom": -0.253, "structure_is_by_analogy": true}, {"formula": "GdCu2", "space_group": "Imma", "share_of_atoms": 0.25, "formation_energy_eV_per_atom": -0.202, "structure_is_from": "the Materials Project"}], "energy_above_that_mixture_meV_per_atom": -2}, "structure": {"cell": {"a": 5.081, "b": 5.188, "c": 7.797}, "sites": [["Gd", "4e", 0, 0.25, 0.6278], ["Ru", "4a", 0, 0, 0], ["Cu", "4c", 0.25, 0.25, 0.25]], "relaxed_in": "r²SCAN", "before_relaxation": {"source": "a guess, made by putting other elements into another crystal's structure, and relaxing or resizing it with learned potentials", "space_group": "Imma", "cell": {"a": 5.124, "b": 5.205, "c": 7.658}, "sites": [["Gd", "4e", 0, 0.25, 0.6277], ["Ru", "4a", 0, 0, 0], ["Cu", "4c", 0.25, 0.25, 0.25]]}}, "notes_on_the_results": {"notes": ["The relaxed crystal is itself among the listed phases, one built by analogy with a form of TbRuCu."]}, "run_times": {"relaxation_and_ground_state": ["The learned potential PET-OMat, first guess at the structure, which DFT may not use (6 atoms): 9 s on 4 vCPUs (AMD EPYC).", "r²SCAN single point, 9 runs (spin-polarised): from 10 s (6 atoms, 5×5×5 k-mesh) to 39 s (12 atoms, 150 k-points, light settings) on 4 vCPUs (Intel Xeon), summing to 3.7 min.", "r²SCAN single point, 11 runs (spin-polarised): from 14 s (12 atoms, 192 k-points, light settings) to 5.0 min (24 atoms, 256 k-points) on 16 vCPUs (Intel Xeon), summing to 10 min.", "r²SCAN relaxation, 2 runs (spin-polarised, 5 steps): 8 s (6 atoms, 7×7×7 k-mesh) and 6.6 min (24 atoms, 256 k-points) on 16 vCPUs.", "r²SCAN single point with band energies (6 atoms, 1,024 k-points, bands at 322 k-points, spin-polarised): 47 s on 16 vCPUs (Intel Xeon).", "Together these used 5.0 vCPU-hours."]}}